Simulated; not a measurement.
{"formula": "ReRh2Pt2", "space_group": "I4/mmm", "property": "relaxed structure and formation energy", "method": {"name": "r²SCAN", "program": "our DFT code", "known_error": "On alloys and other crystals with few anions or none in our tests, it missed measured formation enthalpies by 0.05 eV per atom and volumes by 1.5% on average. Its competing phases and elements may have used any of our builds. Put on one zero, their energies agreed within 0.13 meV per atom in nine of ten, but about one magnetic run in fifty ended in another state."}, "notes": ["A learned potential took the relaxation's first steps, and DFT finished it. No distortion of lower symmetry was looked for, except any that an order of spins or orbitals brings, so the crystal may be unstable against one.", "The values with spin–orbit coupling rest on a further run, with no atom moved. All the others leave it out. In our tests on six compounds, our DFT code and VASP differed by 0.01 eV per atom on average in the coupling's effect on the formation energy.", "The hull is built from a list of measured and predicted phases of these elements, in the same method. Most of those were relaxed by a learned potential and then loosely by DFT, which in a few left the potential's cell as it was.", "In our tests the cohesive energies of 22 transition metals missed by 0.4 eV per atom on average, and a compound carries its elements' errors in proportion.", "The states at the Fermi level are averaged over about 0.1 eV.", "The formation energy is relative to hcp Re, fcc Rh and fcc Pt.", "Our list of phases has no other structure of this formula, so none was compared."], "values": {"formation_energy_eV_per_atom": -0.125, "energy_above_hull_meV_per_atom": 18, "cohesive_energy_eV_per_atom": 6.08, "band_gap_eV": 0.0, "states_at_fermi_level_per_eV_per_atom": 0.96, "unenhanced_sommerfeld_coefficient_mJ_per_K2_per_mol_of_atoms": 2.25, "density_g_per_cm3": 17.9, "volume_Å3_per_atom": 14.51, "magnetic_order": "none", "formation_energy_with_spin_orbit_eV_per_atom": -0.115, "band_gap_with_spin_orbit_eV": 0.0, "states_at_fermi_level_with_spin_orbit_per_eV_per_atom": 0.94, "dimensions_of_bonding": 3, "is_polar": false, "nearest_neighbours_Å": {"Re–Rh": 2.66, "Pt–Pt": 2.72}, "neighbours": {"Re": "8 Rh at 2.66 Å and 4 Re at 2.72 Å [cuboctahedron]", "Rh": "4 Re at 2.66 Å, 4 Rh at 2.72 Å and 4 Pt at 2.80 Å [cuboctahedron]", "Pt": "8 Pt (4 at 2.72 and 4 at 2.82 Å) and 4 Rh at 2.80 Å [cuboctahedron]"}, "shortest_distances_of_other_pairs_Å": {"Re–Pt": 3.88}, "lowest_mixture_of_other_formulas": [{"formula": "ReRh4Pt3", "space_group": "C2/m", "share_of_atoms": 0.4, "formation_energy_eV_per_atom": -0.114, "structure_is_from": "Alexandria"}, {"formula": "ReRh2Pt", "space_group": "P6_3/mmc", "share_of_atoms": 0.4, "formation_energy_eV_per_atom": -0.172, "structure_is_from": "our own calculations"}, {"formula": "RePt3", "space_group": "P4/mmm", "share_of_atoms": 0.2, "formation_energy_eV_per_atom": -0.142, "structure_is_from": "Alexandria"}], "energy_above_that_mixture_meV_per_atom": 18}, "structure": {"cell": {"a": 2.719, "c": 19.63}, "sites": [["Re", "2a", 0, 0, 0], ["Rh", "4e", 0, 0, 0.4062], ["Pt", "4e", 0, 0, 0.1975]], "relaxed_in": "r²SCAN", "before_relaxation": {"source": "a calculated one from the Alexandria database", "space_group": "I4/mmm", "cell": {"a": 2.74, "c": 19.833}, "sites": [["Re", "2a", 0, 0, 0], ["Rh", "4e", 0, 0, 0.4059], ["Pt", "4e", 0, 0, 0.1978]]}}, "notes_on_the_results": {"notes": ["The relaxed crystal is itself among the listed phases, one from Alexandria.", "No lower state came from starting with parallel or opposed spins."]}, "run_times": {"relaxation_and_ground_state": ["The learned potential PET-MAD, first guess at the structure, which DFT may not use (5 atoms): 8 s on 4 vCPUs (Intel Xeon).", "Our DFT code, r²SCAN single point, 19 runs: from 5 s (5 atoms, 144 k-points, spin-polarised) to 28 s (5 atoms, 484 k-points, spin-polarised, light settings) on 4 vCPUs, summing to 4.5 min.", "Our DFT code, r²SCAN relaxation, 2 runs (5 atoms): 15 s (512 k-points, 5 steps) and 16 s (1,323 k-points, 4 steps) on 4 vCPUs (Intel Xeon).", "Our DFT code, r²SCAN single point with band energies (5 atoms, 675 k-points, bands at 292 k-points): 10 s on 4 vCPUs (Intel Xeon 6975P-C).", "Our DFT code, r²SCAN single point with density of states (5 atoms, 288 k-points, 2,304-point k-mesh for the density of states): 14 s on 4 vCPUs (Intel Xeon 6975P-C).", "Our DFT code, r²SCAN+SOC single point with density of states (5 atoms, 288 k-points, 2,304-point k-mesh for the density of states): 39 s on 4 vCPUs (Intel Xeon 6975P-C).", "Together these used 25 vCPU-minutes."]}}